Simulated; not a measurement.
{"formula": "PbFe2Cl8", "space_group": "C2/m", "property": "orbital make-up of the electronic states", "method": {"name": "r²SCAN+U+rVV10 (U = 2.5 eV on Fe), with Löwdin's projections of the states", "program": "our DFT code", "known_error": "In our tests on eleven compounds of Cr to Ni, VASP's U, which acts on other orbitals than our DFT code's, gave the d states 1 to 9 points more of the valence edge, in one made the lowest empty state another band's, and moved the d states' centre up by up to 0.4 eV and the anion's p down by up to 0.6 in the five where those were compared, while another choice of orbitals often changes a share by 10 to 60% of itself."}, "notes": ["Our DFT code projects the states on free atoms' orbitals, made orthogonal by Löwdin's method, and our own script averages over energy, so counts and shares are approximate.", "A shell's centre is the mean energy of the middle 80% of its filled states, over all its element's atoms, and its marks are the means around their 10% and 90% points. Its count includes its share of the bonds, so a formally empty shell has one too.", "Energies are from the valence-band top, and states are counted down to −12 eV, or −17 for Pb 6s, Pb 6p and Cl 3p. A shell may have gaps between its marks, so its centre is a mean and needn't be a level. Weight in a distant band can pull a mark far out, and the centre too.", "The U lowers the filled states of the shell that it acts on and raises the empty ones, so these figures depend on its size.", "The shares of the highest filled and the lowest empty state are means over any states that are degenerate with them. Those within 0.3 eV can differ, since a flatter band nearby can outweigh that state.", "The rest of the states lies in shells that aren't named, such as most elements' outer s, or in no orbital, as between the atoms. Most metals' empty p shells aren't projected on, so their neighbours' counts and shares take in part of that weight.", "These states are calculated without spin–orbit coupling, which would split Pb 6p.", "The remaining notes are on the crystal's structure and ground state.", "In our tests on five chlorides and bromides, the gap in r²SCAN with a U was up to 1.5 eV too narrow.", "r²SCAN+U+rVV10 can choose the wrong magnetic order, or give one to a crystal that really has none."], "caution": "The crystal's structure or ground state is in some doubt; see the notes after the results.", "structure": {"cell": {"a": 12.684, "b": 7.167, "c": 6.976, "beta": 104.16}, "sites": [["Pb", "2a", 0, 0, 0], ["Fe", "4i", 0.2036, 0, 0.6797], ["Cl", "4i", 0.1747, 0, 0.351], ["Cl", "4i", 0.3791, 0, 0.7896], ["Cl", "8j", 0.1189, 0.2382, 0.7821]], "relaxed_in": "r²SCAN+U+rVV10 (U = 2.5 eV on Fe)", "starting_structure": "a calculated one from the Alexandria database"}, "values": {"filled_shells": {"Pb 6s": {"electrons_per_atom": 2.0, "centre_eV": -5.91, "lower_mark_eV": -7.2, "upper_mark_eV": -0.6}, "Pb 6p": {"electrons_per_atom": 1.2, "centre_eV": null, "lower_mark_eV": null, "upper_mark_eV": -1.3}, "Fe 3d": {"electrons_per_atom": 5.8, "centre_eV": -5.28, "lower_mark_eV": -6.0, "upper_mark_eV": -1.4}, "Cl 3p": {"electrons_per_atom": 5.5, "centre_eV": -1.57, "lower_mark_eV": -3.4, "upper_mark_eV": -0.4}}, "shares_within_0.3_eV_of_the_valence_band_top_percent": {"Cl 3p": 88, "Fe 3d": 6, "Pb 6s": 5, "the rest": 1}, "shares_within_0.3_eV_of_the_conduction_band_bottom_percent": {"Fe 3d": 79, "Cl 3p": 17, "Pb 6p": 1, "the rest": 3}, "shares_of_the_highest_filled_state_percent": {"Cl 3p": 85, "Pb 6s": 9, "Fe 3d": 5, "the rest": 1}, "shares_of_the_lowest_empty_state_percent": {"Fe 3d": 83, "Cl 3p": 13, "Pb 6p": 1, "the rest": 3}}, "ground_state": {"method": "r²SCAN+U+rVV10", "program": "our DFT code", "energy_above_hull_meV_per_atom": 64, "magnetic_order": "antiferromagnetic"}, "notes_on_the_results": {"notes": ["Part of Pb 6p lies far down, among the s bands, which pull its lower mark down to −14.2 eV, and can pull its centre too, which comes out at −4.44 eV, so neither is given as a value.", "The remaining notes are on the crystal's structure and ground state.", "The crystal's relaxation moved far from the starting structure.", "Another structure of this formula, one built by analogy with a form of SrFe₂Cl₈, in space group C2/c, lies 10 meV per atom below the crystal."]}, "run_times": {"this_property": ["Our DFT code, r²SCAN+U+rVV10 single point with density of states (22 atoms, 48 k-points, 320-point k-mesh for the density of states, spin-polarised): 97 s on 16 vCPUs (Intel Xeon)."]}}